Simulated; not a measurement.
{"what": "The passage of one Sn atom through graphene with a six-atom hole (one ring) whose 6 rim atoms each carry one H.", "series": ["Metals through graphene with a six-atom hole (one ring) whose 6 rim atoms each carry one H (the metal changes)", "Sn through openings in graphene (the opening changes)", "Sn through sheets with a six-atom hole (one ring) whose 6 rim atoms each carry one H (the sheet changes)"], "method": "Plane-wave PAW DFT in our DFT code, with a smooth cutoff about 510 eV, Gaussian smearing of 0.05 eV, a dipole correction and a search for lower electronic states at each minimum and top. Structures, and every value that names no other method, are from r²SCAN+rVV10 on a shifted 2×2 k-mesh, at its own lattice constant. The values of HSE06+rVV10, rev-vdW-DF2, RPBE are single points at those structures, and not their own minima or saddles. HSE06's rVV10 has our DFT code's own fitted damping. RPBE has no dispersion. Each value under energies includes the change that r²SCAN+rVV10 gave on a shifted 4×4 k-mesh. The periodic cell is neutral, with one guest, and the sheet free-standing, with no substrate, metal film or field. Energies are static, with no zero-point or thermal terms, and with collinear spin and no spin–orbit coupling.", "search": "The learned potential PET-MAD-S 1.6 proposed the structures: it dropped the atom on up to ten spots of each face (or of one, where they're alike) and put it at 16 random places in the sheet, all within 3.4 Å of the defect's middle, and relaxed 11 ways through, of which 2 had their minima relaxed in DFT. The minima and tops given here were then relaxed in r²SCAN+rVV10, with every atom free and the cell fixed, the tops by a climbing elastic band. The atom was also dropped into the widest channel in r²SCAN+rVV10 itself. The path is the lowest over all those hops, which may be joined through copies by symmetry. Hops that looked far lower than the highest weren't climbed. No path was tried on which the atom stays behind in place of one of the sheet's, so a lower route may exist.", "lab_check": "The barriers are unchecked, as we found no measured one for a metal's passage through a known opening. Against related measurements, mostly on supported sheets or bulk crystals, r²SCAN+rVV10 missed two of our marks. Taking a top under the free atom's energy plus 0.3 eV as passable, it gave 4 of 5 reported outcomes (3 of them inferred with DFT's help), but not the only one that was blocked, Au at bilayer silica. For K on graphene it gave a binding 46% (0.46 eV) stronger, and a height just over 7% lower, than those on graphite, against marks of 25% and 7%. It met our marks on 6 bond lengths in graphene's holes (1.2% off on average; 4 are EXAFS fits of N-doped carbon powders) and on adatoms' sites and magnetism (5 of 6 right, but not Co's site).", "known_errors": "The search can miss a lower path or minimum. A second one, with other random starts and twice the effort, moved 5 of 58 random cases' barriers by over 0.1 eV: one down by 0.4 eV (53%), and four up by 8 to 14%. Another learned potential led DFT to a barrier over 0.1 eV lower in 2 of 27 (by 4 to 5%), and to such a deeper minimum in 1 of 28 (by 7% of its binding). Cells about twice as large moved 10 barriers by 0.05 eV on average (1.5% of their mean, but 45% of the smallest), and their binding energies by up to 7%, though the cases that depend most on the k-mesh weren't among them. In 4 cases VASP, on the same structures, differed by up to 0.02 eV in the barrier (at most 8%) and up to 0.13 eV in the binding energy (29% of that one).", "definitions": "A minimum counts if the guest has pulled none of the sheet's atoms from its place and lies within 4.2 Å of the defect's axis, or else only where no other was found. A landing is the lowest such one that an atom dropped from that side relaxed into, which can lie within the sheet, or at which the proposed paths stopped at over 0.5 Å from the middle on that side, if the way from there has the same top. A barrier is the path's top over that landing, so it leaves out the energy to get away again afterwards. The binding energy is the free atom's and the empty sheet's, less that of the deepest minimum that counts, which needn't lie on the path. A height is over the sheet's middle plane, as that lies about the atom. The solid metal is β-Sn.", "empty_sheet": {"cell": "C66H6", "unstrained_lattice_constant_A": 2.455, "faces_are_alike": true, "widest_straight_channel_radius_to_the_nuclei_A": 1.82, "buckling_A": 0.02, "cell_moment_muB": {"r²SCAN+rVV10": 0.0, "HSE06+rVV10": 0.0, "rev-vdW-DF2": 0.0, "RPBE": 0.0}, "work_function_of_the_upper_face_eV": 4.26, "about": "This is the lowest form that was found from starts near the plain cut. One whose atoms have hopped to other sites could be lower.", "largest_move_as_the_opening_relaxed_A": 0.13}, "free_atom_moment_muB": {"r²SCAN+rVV10": 2.0, "HSE06+rVV10": 2.0, "rev-vdW-DF2": 2.0, "RPBE": 2.0}, "energies": {"barrier_from_above_eV": {"r²SCAN+rVV10": 1.73, "HSE06+rVV10": 1.82, "rev-vdW-DF2": 1.71, "RPBE": 1.75}, "binding_energy_eV": {"r²SCAN+rVV10": 1.29, "HSE06+rVV10": 1.32, "rev-vdW-DF2": 1.39, "RPBE": 0.74}, "top_over_the_free_atom_eV": {"r²SCAN+rVV10": 0.44, "HSE06+rVV10": 0.51, "rev-vdW-DF2": 0.32, "RPBE": 1.01}, "deepest_minimum_over_the_solid_metal_eV": {"r²SCAN+rVV10": 2.1}, "top_over_the_solid_metal_eV": {"r²SCAN+rVV10": 3.83}, "deepest_minimum_over_an_adatom_on_the_perfect_sheet_eV": {"r²SCAN+rVV10": -0.83, "HSE06+rVV10": -0.86, "rev-vdW-DF2": -0.92, "RPBE": -0.77}, "top_over_an_adatom_on_the_perfect_sheet_eV": {"r²SCAN+rVV10": 0.9, "HSE06+rVV10": 0.96, "rev-vdW-DF2": 0.79, "RPBE": 0.98}}, "agreement": {"barrier_from_above": "The 4 functionals span 0.11 eV (6% of r²SCAN+rVV10's value), and agree on the sign.", "binding_energy": "The 4 functionals span 0.65 eV (50% of r²SCAN+rVV10's value), and agree on the sign.", "top_over_the_free_atom": "The 4 functionals span 0.69 eV (157% of r²SCAN+rVV10's value), and agree on the sign."}, "rates": {"about": "log₁₀ of the passages a second of an atom at the upper landing, by Arrhenius's law with an assumed, and not calculated, attempt frequency of 10¹³ per second. It leaves out getting away on the far side, and the atom's leaving by easier ways.", "at_100_C": {"r²SCAN+rVV10": -10.4, "HSE06+rVV10": -11.6, "rev-vdW-DF2": -10.1, "RPBE": -10.6, "spread_in_decades": 1.5}, "at_400_C": {"r²SCAN+rVV10": 0.0, "HSE06+rVV10": -0.6, "rev-vdW-DF2": 0.2, "RPBE": -0.1, "spread_in_decades": 0.8}}, "landing_from_above": {"height_A": 1.9, "nearest_neighbours_A": {"C": [2.41, 2.41, 2.46, 2.46]}, "guest_hirshfeld_moment_muB": 0.0, "guest_bader_charge_e": 0.69, "largest_move_of_a_sheet_atom_A": 0.84, "cell_moment_muB": {"r²SCAN+rVV10": 0.0, "HSE06+rVV10": 0.0, "rev-vdW-DF2": 0.0, "RPBE": 0.0}, "work_function_of_the_upper_face_eV": 4.02}, "top_of_the_path": {"height_A": -0.0, "nearest_neighbours_A": {"H": [2.17, 2.18], "C": [2.25, 2.25]}, "guest_hirshfeld_moment_muB": 0.0, "guest_bader_charge_e": 0.78, "largest_move_of_a_sheet_atom_A": 1.49, "cell_moment_muB": {"r²SCAN+rVV10": 0.0, "HSE06+rVV10": 0.0, "rev-vdW-DF2": 0.0, "RPBE": 0.0}, "work_function_of_the_upper_face_eV": 4.16, "energy_of_bending_the_sheet_alone_eV": 2.84}, "path": {"about": "From above to below, in r²SCAN+rVV10, without the finer mesh. Energies count from the landing from above, and the images' include the smearing's entropy.", "steps": [{"minimum_eV": 0.0, "height_A": 1.9, "nearest_neighbours_A": {"C": [2.41, 2.41, 2.46, 2.46]}}, {"hop": "climbed", "top_eV": 1.61, "images_height_A": [1.9, 1.9, 1.38, 1.05, 1.14], "images_eV": [0.0, 0.08, 1.13, 1.61, 1.39], "images_cell_moment_muB": [0, 0, 0, 0, 0]}, {"minimum_eV": 1.39, "height_A": 1.14, "nearest_neighbours_A": {"C": [2.26, 2.27]}}, {"hop": "climbed", "top_eV": 1.7, "images_height_A": [1.14, 0.99, -0.0, -1.06, -1.05, -1.75, -1.88, -1.97, -1.9], "images_eV": [1.39, 1.47, 1.7, 1.44, 1.61, 0.37, 0.01, 0.26, 0.0], "images_cell_moment_muB": [0, 0, 0, 0, 0, 0, 0, 0, 0], "its_dips_relaxed": [{"minimum_eV": 1.39, "height_A": -1.14, "nearest_neighbours_A": {"C": [2.26, 2.27]}}, {"minimum_eV": 0.0, "height_A": -1.89, "nearest_neighbours_A": {"C": [2.41, 2.41, 2.46, 2.46]}}]}, {"minimum_eV": 0.0, "height_A": -1.9, "nearest_neighbours_A": {"C": [2.41, 2.41, 2.46, 2.46]}}], "crosses_this_far_from_the_axis_A": 0.7, "higher_paths_tops_eV": [1.84]}, "structures": {"about": "Cartesian positions in Å, from r²SCAN+rVV10, of the guest and of 24 of the sheet's atoms about its way.", "cell": [[14.728, 0.0, 0.0], [-7.364, 12.755, 0.0], [0.0, 0.0, 14.0]], "empty": ["C -1.22 3.55 0.00", "C 0.00 2.89 -0.01", "C 2.47 -2.83 0.00", "C 2.51 -1.45 0.00", "C 2.51 1.45 -0.01", "C 3.69 0.72 0.00", "C 1.22 3.55 -0.01", "C 2.47 2.83 -0.01", "C 3.69 -0.72 0.00", "C -3.69 0.72 0.00", "C -2.47 -2.83 0.01", "C -1.22 -3.55 0.01", "C -3.69 -0.72 0.00", "C -2.51 -1.45 0.01", "C -2.50 1.45 0.00", "C -2.47 2.83 0.00", "C 0.00 -2.89 0.01", "C 1.22 -3.55 0.00", "H -1.57 -0.91 0.01", "H -1.57 0.91 0.00", "H 0.00 1.82 -0.01", "H 1.57 0.91 -0.01", "H 1.57 -0.91 0.00", "H 0.00 -1.82 0.01"], "landing_from_above": ["Sn -1.19 -2.07 1.73", "C -1.22 3.55 0.12", "C 0.00 2.89 0.16", "C 2.47 -2.84 -0.01", "C 2.50 -1.44 0.04", "C 2.51 1.44 0.16", "C 3.68 0.72 0.12", "C 1.22 3.55 0.14", "C 2.47 2.83 0.14", "C 3.68 -0.72 0.09", "C -3.69 0.72 -0.01", "C -2.47 -2.85 -0.22", "C -1.24 -3.57 -0.22", "C -3.69 -0.70 -0.08", "C -2.44 -1.41 -0.23", "C -2.50 1.44 0.03", "C -2.47 2.83 0.08", "C 0.00 -2.82 -0.23", "C 1.23 -3.54 -0.08", "H -1.68 -0.93 -0.83", "H -1.58 0.89 0.05", "H 0.00 1.82 0.21", "H 1.58 0.90 0.20", "H 1.56 -0.92 0.06", "H 0.03 -1.92 -0.83"], "top_of_the_path": ["Sn -0.37 -0.65 0.00", "C -1.21 3.57 -0.36", "C 0.01 2.91 -0.31", "C 2.49 -2.84 0.47", "C 2.56 -1.46 0.67", "C 2.52 1.46 0.30", "C 3.70 0.74 0.36", "C 1.22 3.56 -0.10", "C 2.47 2.84 0.09", "C 3.71 -0.71 0.45", "C -3.71 0.73 -0.47", "C -2.46 -2.87 -0.11", "C -1.26 -3.56 0.11", "C -3.69 -0.70 -0.37", "C -2.44 -1.44 -0.39", "C -2.54 1.49 -0.67", "C -2.47 2.86 -0.45", "C -0.03 -2.83 0.39", "C 1.24 -3.54 0.37", "H -1.91 -1.30 -1.39", "H -1.66 1.01 -1.07", "H 0.02 1.84 -0.41", "H 1.58 0.94 0.39", "H 1.70 -0.93 1.06", "H -0.17 -2.31 1.39"]}, "run_times": ["relaxation with r²SCAN+rVV10 in our DFT code (2 atoms): 4 s on 8 vCPUs (AMD EPYC).", "starting structures, relaxed by the learned potential PET-MAD-S 1.6 (72 atoms): 65 s on 4 vCPUs (AMD EPYC).", "r²SCAN+rVV10 relaxations in our DFT code, with searches for lower electronic states, 11 runs (72 to 73 atoms): 57 to 699 s each on 16 vCPUs (AMD EPYC).", "a search for resting places and paths, by the learned potential PET-MAD-S 1.6 (73 atoms): 1,365 s on 8 vCPUs (AMD EPYC).", "r²SCAN+rVV10 climbing elastic band in our DFT code, with a search for lower electronic states at its top, 4 runs (73 atoms): 503 to 766 s each on 16 vCPUs (AMD EPYC).", "single points in our DFT code, with searches for lower electronic states, by r²SCAN+rVV10, rev-vdW-DF2, RPBE, 4 runs (1 to 73 atoms): 174 to 1,919 s each on 16 vCPUs (AMD EPYC, Intel Xeon).", "HSE06+rVV10 single point in our DFT code, started from r²SCAN+rVV10's, with searches for lower electronic states, 4 runs (1 to 73 atoms): 26 to 43 s each on one H200.", "single points in our DFT code, with searches for lower electronic states, by r²SCAN+rVV10 (72 atoms): 171 s on 16 vCPUs (AMD EPYC).", "r²SCAN+rVV10 relaxation of the solid metal in our DFT code (2 atoms): 38 s on 8 vCPUs (AMD EPYC)."]}